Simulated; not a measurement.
{"material": "amorphous Nb₂Zr₂O₉ on 4H-SiC", "family": "amorphous insulators on GaN and silicon carbide", "design": {"channel": "4H-SiC", "host": "Zr", "guest": "Nb", "share": 0.5, "nitrogen": 0}, "what": "one cell of amorphous Nb₂Zr₂O₉", "formula": "Nb16Zr16O72", "method": "Quenched from the melt with the learned potential PET-MAD, which also gave the vibrations, and relaxed with its cell in r²SCAN (our DFT code). The gap with vibrations is from one snapshot, so its difference from the gap at rest is noisy. A gap is at Γ. It passes over one filled level for every 20 anions, and up to as many empty ones that are spread over fewer than ten atoms. The number of empty levels that are passed over is 0 in r²SCAN, 0 in HSE06, and in dielectric-dependent PBE0 0 at rest and 1 in the snapshot. So those four gaps may not all end on the same level. With no empty level passed over in each, and the same filled ones, the gaps would be 3.63, 4.68, 5.30 and 4.92 eV. Our DFT code is version 0.2.0, and VASP is version 6.6.1, in our patched build r10. PET-MAD gives forces in two ways, as the gradient of its energy and by a quicker direct prediction, which needn't agree with it. This cell was quenched with the gradient, and the glasses in the method's own check against measurements with the direct forces. The optical permittivity is from r²SCAN in VASP.", "check_against_measurements": {"summary": "Barriers for holes were compared with 18 photoemission values from three groups, mostly of simple oxides on GaN. A change of insulator within one group's values was 0.63 eV off, against 1.03 eV for predicting no change, but among the metal oxides alone it was hardly better than predicting no change. Barriers for electrons failed the same check (1.6 eV off, no better than no change), and oxynitrides, the interface's own dipole and the other properties are unchecked.", "properties": {"barrier for holes": {"bar": "missed, with an error in a change of 0.63 eV, where 0.5 was allowed and predicting no change gives 1.03", "least_change_taken_as_resolved": "0.65 eV"}}, "failed": {"barrier for electrons": "an error in a change of 1.63 eV, against a bar of 0.50 and 1.60 for predicting no change"}}, "known_limit": "Against 12 measured cases on GaN and SiC, ten of this method's conduction edges were within about 0.8 eV, as often high as low. MgO's was about 3 eV too low, and that of an oxide of Al and Ti 1.5 eV too high. So a change in the barrier for electrons between insulators was no better than predicting none.", "caveats": ["By our own rule, a cell is partly crystallised if its cations' strongest Bragg peak is over half a perfect crystal's. Glassy ones have 0.15 to 0.4 of it, and some lie between.", "The hybrid's gaps of these glasses can miss those of real films by about 2 eV either way. Silica's is 9.9 eV against a measured 8.9 (Afanas'ev and Stesmans, 2000), and MgO's barriers on GaN are 2.3 eV for holes and 0.1 for electrons, against a measured 1.2 and 2.8 (Supardan and colleagues, 2019)."], "quench_ps": 14.1, "partly_crystallised": false, "density_g_cm3": 4.382, "optical_permittivity_zz": 4.278, "gap_ev": {"r2scan": 3.634, "hse06": 4.684, "dielectric_dependent_pbe0": 5.304, "dielectric_dependent_pbe0_with_vibrations": 5.27}, "cations": {"Nb": {"anions_around": 5.5, "median_bond_angstrom": 1.953}, "Zr": {"anions_around": 6.562, "median_bond_angstrom": 2.105}}, "largest_force_left_ev_angstrom": 0.022, "structure_from_learned_potential": {"lattice_angstrom": [[11.592, 0.0, 0.0], [0.0, 11.592, 0.0], [0.0, 0.0, 11.592]], "sites_fractional": [["O", 0.923, 0.4092, 0.4791], ["Nb", 0.7761, 0.4454, 0.5461], ["Zr", 0.3566, 0.6297, 0.3074], ["Nb", 0.5066, 0.6102, 0.9914], ["O", 0.1359, 0.2027, 0.1893], ["O", 0.0971, 0.9431, 0.2489], ["O", 0.9207, 0.0793, 0.2269], ["Nb", 0.4828, 0.2984, 0.2185], ["Nb", 0.3431, 0.1531, 0.4751], ["O", 0.0515, 0.4721, 0.1077], ["O", 0.2311, 0.6693, 0.7199], ["O", 0.1387, 0.669, 0.9684], ["Nb", 0.0634, 0.1062, 0.2905], ["Zr", 0.9207, 0.4627, 0.3002], ["O", 0.6507, 0.7129, 0.9734], ["O", 0.4419, 0.6835, 0.5999], ["O", 0.6294, 0.7437, 0.6949], ["O", 0.3299, 0.3104, 0.1529], ["Zr", 0.6241, 0.5368, 0.2545], ["O", 0.7238, 0.2896, 0.9563], ["Zr", 0.8091, 0.7486, 0.7012], ["Nb", 0.5929, 0.6591, 0.5404], ["O", 0.8305, 0.4313, 0.707], ["O", 0.0054, 0.6047, 0.2939], ["O", 0.2528, 0.7107, 0.4416], ["O", 0.8466, 0.8523, 0.5791], ["O", 0.8789, 0.3284, 0.1681], ["O", 0.6474, 0.3398, 0.1972], ["O", 0.5068, 0.5835, 0.8301], ["Nb", 0.684, 0.8987, 0.9484], ["O", 0.4112, 0.7466, 0.9463], ["O", 0.5125, 0.3358, 0.8311], ["Zr", 0.4018, 0.9278, 0.9788], ["O", 0.3627, 0.8909, 0.7403], ["O", 0.2308, 0.7406, 0.2115], ["O", 0.1041, 0.103, 0.8312], ["O", 0.4814, 0.052, 0.5391], ["Nb", 0.0879, 0.9551, 0.8917], ["O", 0.4715, 0.273, 0.586], ["O", 0.288, 0.1149, 0.6237], ["O", 0.5502, 0.8912, 0.8515], ["O", 0.6925, 0.0572, 0.9563], ["Zr", 0.4659, 0.7488, 0.7671], ["O", 0.4311, 0.0832, 0.8911], ["O", 0.1317, 0.5072, 0.5415], ["O", 0.7409, 0.4847, 0.3845], ["Nb", 0.7648, 0.3833, 0.0779], ["O", 0.0545, 0.8285, 0.7941], ["O", 0.0416, 0.1725, 0.4326], ["Nb", 0.1037, 0.665, 0.8166], ["O", 0.5493, 0.9005, 0.0768], ["O", 0.1897, 0.3299, 0.9992], ["Zr", 0.1015, 0.6396, 0.1523], ["O", 0.8019, 0.5293, 0.1819], ["O", 0.2581, 0.2849, 0.4578], ["O", 0.2402, 0.5184, 0.2134], ["O", 0.8825, 0.8704, 0.3376], ["O", 0.2266, 0.9186, 0.9518], ["O", 0.989, 0.9656, 0.0131], ["Nb", 0.92, 0.4615, 0.8361], ["O", 0.0805, 0.2943, 0.665], ["O", 0.494, 0.2469, 0.0437], ["O", 0.5921, 0.4906, 0.6008], ["O", 0.7754, 0.8613, 0.0902], ["O", 0.0821, 0.491, 0.8156], ["Zr", 0.0934, 0.3352, 0.503], ["Zr", 0.417, 0.0451, 0.7135], ["Zr", 0.5923, 0.1872, 0.9006], ["Zr", 0.9269, 0.9102, 0.171], ["O", 0.709, 0.3014, 0.5487], ["O", 0.8333, 0.5148, 0.9676], ["Nb", 0.7666, 0.9104, 0.4381], ["O", 0.3882, 0.4815, 0.9911], ["O", 0.7636, 0.6157, 0.5776], ["Nb", 0.2633, 0.5946, 0.5524], ["O", 0.9603, 0.3177, 0.8882], ["Nb", 0.1633, 0.3751, 0.1716], ["O", 0.537, 0.6224, 0.3875], ["O", 0.9306, 0.6407, 0.7806], ["O", 0.348, 0.5159, 0.4436], ["Nb", 0.3573, 0.3287, 0.9705], ["O", 0.7499, 0.058, 0.504], ["O", 0.3459, 0.9727, 0.1395], ["Zr", 0.6229, 0.1535, 0.5648], ["O", 0.2617, 0.0509, 0.3788], ["O", 0.6508, 0.7945, 0.4689], ["O", 0.2998, 0.2854, 0.8242], ["O", 0.4674, 0.4473, 0.2696], ["O", 0.342, 0.4728, 0.6707], ["O", 0.0774, 0.3755, 0.3151], ["Zr", 0.123, 0.2751, 0.826], ["O", 0.5944, 0.1219, 0.731], ["O", 0.4677, 0.2021, 0.3443], ["O", 0.9539, 0.7355, 0.1095], ["Zr", 0.2752, 0.9027, 0.2696], ["Zr", 0.7893, 0.6735, 0.077], ["Nb", 0.4768, 0.4021, 0.683], ["O", 0.4753, 0.6521, 0.1628], ["O", 0.795, 0.8528, 0.8417], ["O", 0.6239, 0.512, 0.0658], ["O", 0.4206, 0.8171, 0.3188], ["O", 0.6896, 0.7017, 0.2218], ["O", 0.66, 0.9498, 0.313], ["Zr", 0.571, 0.8313, 0.2334]]}, "structure_after_r2scan": {"lattice_angstrom": [[11.678, -0.102, -0.103], [-0.102, 11.74, -0.169], [-0.103, -0.169, 11.33]], "sites_fractional": [["O", 0.9203, 0.4102, 0.4764], ["Nb", 0.7727, 0.4425, 0.5425], ["Zr", 0.3573, 0.6319, 0.3071], ["Nb", 0.5055, 0.6093, 0.9889], ["O", 0.1391, 0.2079, 0.1883], ["O", 0.1005, 0.9397, 0.2568], ["O", 0.9348, 0.0769, 0.2215], ["Nb", 0.4832, 0.3, 0.2192], ["Nb", 0.3409, 0.1654, 0.4758], ["O", 0.0452, 0.4731, 0.1111], ["O", 0.2389, 0.6701, 0.7253], ["O", 0.1365, 0.6789, 0.9713], ["Nb", 0.0764, 0.1075, 0.2919], ["Zr", 0.9237, 0.4669, 0.2983], ["O", 0.6477, 0.7116, 0.9723], ["O", 0.4487, 0.6697, 0.597], ["O", 0.6329, 0.7477, 0.6904], ["O", 0.3292, 0.3129, 0.1511], ["Zr", 0.6238, 0.5377, 0.2507], ["O", 0.7204, 0.2918, 0.9457], ["Zr", 0.8157, 0.7478, 0.7097], ["Nb", 0.6017, 0.6553, 0.5399], ["O", 0.828, 0.4243, 0.7041], ["O", 0.0093, 0.608, 0.302], ["O", 0.257, 0.713, 0.4478], ["O", 0.8501, 0.8527, 0.589], ["O", 0.8737, 0.3304, 0.1663], ["O", 0.6451, 0.3437, 0.1944], ["O", 0.5062, 0.5777, 0.8208], ["Nb", 0.6821, 0.9004, 0.9596], ["O", 0.4119, 0.7438, 0.9413], ["O", 0.4983, 0.3325, 0.8348], ["Zr", 0.405, 0.9228, 0.9837], ["O", 0.3786, 0.884, 0.7083], ["O", 0.2311, 0.7394, 0.2155], ["O", 0.0821, 0.0949, 0.8266], ["O", 0.4751, 0.0577, 0.5305], ["Nb", 0.0888, 0.947, 0.8816], ["O", 0.4698, 0.2789, 0.589], ["O", 0.2862, 0.1161, 0.6215], ["O", 0.5507, 0.8873, 0.8569], ["O", 0.6859, 0.0581, 0.9648], ["Zr", 0.4687, 0.7481, 0.7627], ["O", 0.4362, 0.0717, 0.8915], ["O", 0.1306, 0.5132, 0.546], ["O", 0.7391, 0.4953, 0.3842], ["Nb", 0.7621, 0.3852, 0.074], ["O", 0.0476, 0.8195, 0.7825], ["O", 0.0437, 0.1781, 0.4323], ["Nb", 0.1062, 0.662, 0.8155], ["O", 0.5512, 0.8956, 0.0897], ["O", 0.1858, 0.339, 0.9959], ["Zr", 0.0986, 0.6386, 0.1553], ["O", 0.802, 0.5307, 0.1802], ["O", 0.2559, 0.2934, 0.4632], ["O", 0.2405, 0.5202, 0.21], ["O", 0.885, 0.881, 0.3463], ["O", 0.2381, 0.9234, 0.9181], ["O", 0.0078, 0.9469, 0.0161], ["Nb", 0.9217, 0.4611, 0.835], ["O", 0.0743, 0.2998, 0.6678], ["O", 0.4901, 0.2465, 0.0435], ["O", 0.5955, 0.4894, 0.5977], ["O", 0.7783, 0.8608, 0.0977], ["O", 0.0829, 0.4958, 0.8177], ["Zr", 0.092, 0.3434, 0.5043], ["Zr", 0.4149, 0.043, 0.7079], ["Zr", 0.5888, 0.1839, 0.9009], ["Zr", 0.934, 0.9075, 0.1764], ["O", 0.7015, 0.3019, 0.5241], ["O", 0.8313, 0.5145, 0.964], ["Nb", 0.7715, 0.9133, 0.4511], ["O", 0.3866, 0.4808, 0.9848], ["O", 0.767, 0.6149, 0.5834], ["Nb", 0.2661, 0.597, 0.5543], ["O", 0.9599, 0.3216, 0.8915], ["Nb", 0.1631, 0.3775, 0.1694], ["O", 0.5359, 0.6258, 0.3839], ["O", 0.9306, 0.6349, 0.784], ["O", 0.3439, 0.518, 0.4389], ["Nb", 0.3559, 0.3279, 0.9684], ["O", 0.7485, 0.0562, 0.5282], ["O", 0.3373, 0.9653, 0.1397], ["Zr", 0.6173, 0.1558, 0.5558], ["O", 0.2578, 0.0629, 0.3711], ["O", 0.6588, 0.7901, 0.459], ["O", 0.2903, 0.2596, 0.8298], ["O", 0.4694, 0.4474, 0.27], ["O", 0.3382, 0.4664, 0.6714], ["O", 0.0778, 0.3808, 0.3156], ["Zr", 0.1152, 0.2626, 0.8283], ["O", 0.5882, 0.128, 0.727], ["O", 0.4684, 0.2084, 0.3492], ["O", 0.9517, 0.7311, 0.1151], ["Zr", 0.2752, 0.9002, 0.2773], ["Zr", 0.7877, 0.6723, 0.0755], ["Nb", 0.4766, 0.4107, 0.6881], ["O", 0.4729, 0.6467, 0.1587], ["O", 0.7939, 0.8506, 0.8539], ["O", 0.624, 0.5127, 0.0595], ["O", 0.4223, 0.8183, 0.3227], ["O", 0.689, 0.7004, 0.2214], ["O", 0.6629, 0.9591, 0.3252], ["Zr", 0.5786, 0.8309, 0.253]]}, "run_times": ["r²SCAN and HSE06 on the channel's crystal in our DFT code (8 atoms): 8 s on 16 vCPUs (Intel Xeon).", "melt and quench of the insulator on the channel with PET-MAD, 10 runs (271 atoms): 832 to 1,560 s each on 16 vCPUs (AMD EPYC, Intel Xeon).", "r²SCAN relaxation of the stack in our DFT code, 10 runs (367 atoms): 268 to 632 s each on 16 vCPUs (AMD EPYC, Intel Xeon).", "melt, quench and vibrations of the glass with PET-MAD, on its energy's gradient, 6 runs (104 atoms): 2,337 to 2,603 s each on 4 vCPUs (Intel Xeon).", "r²SCAN relaxation of the glass in our DFT code, 6 runs (104 atoms): 203 to 690 s each on 16 vCPUs (AMD EPYC, Intel Xeon).", "levels of the glass in our DFT code, once with HSE06 and twice with dielectric-dependent PBE0, 6 runs (104 atoms): 228 to 450 s each on 16 vCPUs (AMD EPYC, Intel Xeon)."]}